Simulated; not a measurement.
{"formula": "YRh2Au", "space_group": "P4/mmm", "property": "orbital make-up of the electronic states", "method": {"name": "r²SCAN, with Löwdin's projections of the states", "program": "our DFT code", "known_error": "In our tests on 61 crystals, our DFT code and VASP agreed within 0.05 eV on a centre and 1 point on a share nine times in ten, but another choice of orbitals often changes a share by 10 to 60% of itself, and typically moves a centre by 0.1 eV, or by 0.3 for an early metal's d and 0.7 for a metal's p."}, "notes": ["Our DFT code projects the states on free atoms' orbitals, made orthogonal by Löwdin's method, and our own script averages over energy, so counts and shares are approximate.", "A shell's centre is the mean energy of the middle 80% of its filled states, over all its element's atoms, and its marks are the means around their 10% and 90% points. Its count includes its share of the bonds, so a formally empty shell has one too.", "Energies are from the Fermi level, and states are counted down to −12 eV, or −17 for Y 4d. A shell may have gaps between its marks, so its centre is a mean and needn't be a level. Weight in a distant band can pull a mark far out, and the centre too.", "Densities of states are of both spins, and are converged to about 5%, except beside narrow peaks and in dips. Those at the Fermi level are averaged over about 0.1 eV, so beside a steep edge they take in its tail.", "The rest of the states lies in shells that aren't named, such as most elements' outer s, or in no orbital, as between the atoms. Most metals' empty p shells aren't projected on, so their neighbours' counts and shares take in part of that weight.", "The d shell of Y is wide enough to take in part of the neighbours' states, so its weight in the filled states and at the Fermi level can be too high.", "These states are calculated without spin–orbit coupling, which would split Au 5d.", "The remaining notes are on the crystal's structure and ground state.", "The magnetic orders were compared without spin–orbit coupling, which is strong on Rh, and can change which is lowest."], "caution": "The crystal's structure or ground state is in some doubt; see the notes after the results.", "structure": {"cell": {"a": 4.17, "c": 3.938}, "sites": [["Y", "1a", 0, 0, 0], ["Rh", "2e", 0, 0.5, 0.5], ["Au", "1c", 0.5, 0.5, 0]], "relaxed_in": "r²SCAN", "starting_structure": "a calculated one from the Alexandria database"}, "values": {"filled_shells": {"Y 4d": {"electrons_per_atom": 2.2, "centre_eV": -2.77, "lower_mark_eV": -5.4, "upper_mark_eV": -0.6}, "Rh 4d": {"electrons_per_atom": 8.4, "centre_eV": -1.89, "lower_mark_eV": -4.1, "upper_mark_eV": -0.6}, "Au 5d": {"electrons_per_atom": 9.5, "centre_eV": -4.83, "lower_mark_eV": -5.5, "upper_mark_eV": -2.6}}, "states_at_the_fermi_level_per_eV_per_atom": 0.77, "mean_states_per_eV_per_atom_in_ranges_from_the_fermi_level": {"−1.5 to 0 eV": 1.32, "−0.3 to 0 eV": 0.9, "0 to 0.3 eV": 0.77, "0 to 1.5 eV": 0.32}, "shares_at_the_fermi_level_percent": {"Rh 4d": 65, "Y 4d": 12, "Au 5d": 5, "the rest": 18}, "states_at_the_fermi_level_per_eV_per_atom_of_its_element": {"Y 4d": 0.38, "Rh 4d": 0.99, "Au 5d": 0.15}}, "ground_state": {"method": "r²SCAN", "program": "our DFT code", "energy_above_hull_meV_per_atom": 52, "magnetic_order": "ferromagnetic"}, "notes_on_the_results": {"notes": ["Within 1.5 eV of the Fermi level the density of states, per eV and atom and averaged over about 0.1 eV, is highest (2.15) at the lower end of that range. Within 1.5 eV of the Fermi level it is lowest (0.053) at +1.30 eV.", "The remaining notes are on the crystal's structure and ground state.", "DFT often gives a metal weak moments that the real one lacks, so this one's may not be real."]}, "run_times": {"this_property": ["Our DFT code, r²SCAN single point with density of states (4 atoms, 9×9×9 k-mesh, 4,352-point k-mesh for the density of states, spin-polarised): 57 s on 4 vCPUs (AMD EPYC)."]}}